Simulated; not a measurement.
{"material": "A free film of antipolar orthorhombic (Pbca) HfO2 with (010) faces, 6 layers of cations thick, at -1.5% biaxial strain, bare", "series": ["A free film of antipolar orthorhombic (Pbca) HfO2 with (010) faces, 6 layers of cations thick, bare. What changes is the strain.", "A free film of HfO2 with faces that come from the fluorite cube's {100}, 6 layers of cations thick, at -1.5% biaxial strain, bare. What changes is the phase and its face.", "A free film of a compound in the phase antipolar orthorhombic (Pbca) with (010) faces, 6 layers of cations thick, at -1.5% biaxial strain, bare. What changes is the compound."], "method": "Plane-wave PAW DFT in VASP 6.6.1, with static nuclei and a 600 eV cutoff, on a neutral periodic film of Hf24O48 with 14 Å of vacuum and a dipole correction. It was cut from the crystal's r²SCAN+rVV10 structure (indexed on a cell of 9.976, 5.215 and 5.042 Å at 90.0°, 90.0° and 90.0°), with a face of 4.966 × 9.827 Å at 90.0°. Energies are on a 2×1 k-mesh that is shifted off Γ. Levels are on a 2×2 one with Γ, which can miss a band's edge, and so are HSE06's energies, as differences from r²SCAN+rVV10's. One-shot HSE06 is HSE06's energy and levels on r²SCAN+rVV10's orbitals, without self-consistency. There is no vibrational energy, substrate or electrode. The learned potential PET-MAD, with an electrostatic term of ours, relaxed 1576 arrangements of a face on 5 cuts of the crystal, with the inside held, and then 71 whole films. It also relaxed 20 starts made from the forms that like films take at another thickness or strain, in a smaller cell or in a like compound. This film comes from such a start. With steps from PET-MAD, r²SCAN+rVV10 relaxed 5 structures, and this is the lowest that keeps the phase. The others ended +0.00, +0.01, +0.06 and +0.08 eV from it. No larger cell was searched, and no other phase unless this film or a like one fell into it. Every atom was free, with no symmetry. The other functionals' values are single points on that structure and on its crystal's. Quantum ESPRESSO's are from its version 7.5, on PseudoDojo's norm-conserving files at 90 Ry. By our own marks, a film keeps its phase if at most a twentieth of its middle layers' bonds break, as few are new, and as vectors they lie within 0.35 Å of the crystal's on average. A bond that moves by over 1.2 Å counts as broken.", "known_errors": ["r²SCAN+rVV10's bare surface energies, as means over Wulff shapes, against 17 measured on oxides, nearly all by calorimetry on powders: 28% off on average (our mark is 25%), and 7 are too large in size; the changes between them are 79% off (mark 50%), and 37 of 49 go the right way. This missed our marks. The measurements disagree too: monoclinic ZrO2 has 3.45 J/m² by its heat of solution (Radha et al., 2009), and 1.93 by that of adsorbing water (Drazin and Castro, 2015).", "r²SCAN+rVV10's shifts of the outer atoms, against 18 from diffraction on TiO2, Al2O3, MgO and ZnO: 64% off on average (our mark is 40%), and 12 are too large in size; 16 of 18 have the right sign. This missed our marks.", "The crystals' ionisation energies in HSE06, one-shot or self-consistent, against 9 from photoemission on oxides and GaN: 7% off on average (our mark is 10%), and 3 are too large in size; the changes between them are 71% off (mark 50%), and 24 of 27 go the right way. This missed our marks.", "A search with twice the effort, from another seed, found a lower form, by over 0.02 J/m², in 0 of 40 bare films that keep their phase. The largest gain was 0.00 J/m², or 0% of their mean surface energy.", "The records give the forms so found, but a film with no such start may have missed as much.", "In PBEsol, Quantum ESPRESSO's energies for each area differ from VASP's by 1.1% on average, in 82 of our bare films.", "On average over the 348 of our bare HfO2 films that had both, one-shot HSE06 differs from self-consistent HSE06 by 0.3% in the energy for each area, +0.05 eV (+0.6%) in the ionisation energy and +0.13 eV (+2.5%) in the gap.", "Another code, our DFT code, with its own PAW files, puts the polar, antipolar and tetragonal crystals' r²SCAN+rVV10 energies over the monoclinic's within 2.1 meV per cation of VASP's, and within 3.5%."], "thickness_at_the_crystal's_density_nm": 1.58, "r²SCAN+rVV10_phase": "Of the 84 bonds that its middle has as cut, it has broken 2, and it has made 2 new. As vectors they lie 0.18 Å from the crystal's. The coordination there is 6.7. So it keeps its phase.", "energies": {"about": "The film's energy over that of its crystal under the same strain, for the area of its two faces, so it's their mean.", "surface_energy_J_per_m2": {"r²SCAN+rVV10": 2.305, "r²SCAN": 2.014, "PBEsol": 1.916, "LDA": 2.202, "one-shot HSE06": 1.847, "PBEsol in Quantum ESPRESSO": 1.888, "spread_as_percent_of_the_main_value": 20}, "the_compound's_usual_phase": "monoclinic (P2₁/c)", "the_film's_energy_over_that_phase's_crystal_meV_per_cation": {"r²SCAN+rVV10": 628.9, "r²SCAN": 582.7, "PBEsol": 548.3, "LDA": 588.2, "one-shot HSE06": 550.8}, "its_own_crystal's_part_of_that_meV_per_cation": {"r²SCAN+rVV10": 44.0, "r²SCAN": 71.6, "PBEsol": 61.9, "LDA": 29.2, "one-shot HSE06": 82.1}}, "r²SCAN+rVV10_stress": {"about": "The film's stress beyond its crystal's, as the mean of its two faces. It's positive where a face would shrink, and x is along the cell's first axis.", "surface_stress_N_per_m": {"xx": 1.51, "yy": 1.44, "xy": 0.03}, "the_crystal's_own_GPa": {"xx": -6.72, "yy": -6.14, "xy": -0.01}}, "levels_eV": {"the_top's_vacuum_over_the_bottom's": {"r²SCAN+rVV10": 0.0, "r²SCAN": 0.0, "PBEsol": 0.0, "LDA": 0.0}, "about_the_edges": "Against the vacuum beside each face. The film's own edges are its last filled and first empty levels, wherever in the film they lie. The crystal's edges are those of the bulk, placed by the mean potential at the middle layers' cations, so they leave out surface states and confinement.", "the_film's_own_edges": {"r²SCAN+rVV10": {"top": {"ionisation_energy": 7.84, "electron_affinity": 3.47}, "bottom": {"ionisation_energy": 7.84, "electron_affinity": 3.48}, "gap": 4.37}, "one-shot HSE06": {"top": {"ionisation_energy": 8.61, "electron_affinity": 3.02}, "bottom": {"ionisation_energy": 8.61, "electron_affinity": 3.02}, "gap": 5.59}}, "the_crystal's_edges": {"r²SCAN+rVV10": {"top": {"ionisation_energy": 8.29, "electron_affinity": 3.27}, "bottom": {"ionisation_energy": 8.29, "electron_affinity": 3.27}, "gap": 5.02}, "one-shot HSE06": {"top": {"ionisation_energy": 9.05, "electron_affinity": 2.77}, "bottom": {"ionisation_energy": 9.05, "electron_affinity": 2.77}, "gap": 6.28}}}, "r²SCAN+rVV10_structure": {"about": "Coordinations are Hoppe's effective ones, with their weighted bond lengths. An anion's charge is Bader's, with its hydrogens'. A face's anions are those down to 1.2 Å under its outer layer of cations.", "space_group_within_0.05_A": "P2_1", "its_cut_leaves_two_like_faces": true, "the_crystal": {"coordination": 6.9, "bond_A": 2.123, "bader_charge_e": 2.65, "anions": ["8 O on 3 cations at 2.09 Å, -1.32 e", "8 O on 4 cations at 2.16 Å, -1.33 e"]}, "layers_of_cations_from_the_top": {"coordination": [5.0, 6.4, 6.7, 6.7, 6.4, 5.0], "bond_A": [2.038, 2.109, 2.122, 2.122, 2.109, 2.038], "bader_charge_e": [2.57, 2.65, 2.65, 2.65, 2.65, 2.57]}, "spacings_between_them_A": [2.675, 2.65, 2.626, 2.649, 2.675], "their_changes_from_the_crystal's_percent": [1.5, 0.5, -0.4, 0.5, 1.5], "each_face's_anions_and_any_foreign_ones_inside": {"top": ["4 O on 2 cations at 2.00 Å, -1.26 e", "2 O on 3 cations at 2.04 Å, -1.29 e", "2 O on 4 cations at 2.20 Å, -1.33 e"], "bottom": ["4 O on 2 cations at 2.00 Å, -1.26 e", "2 O on 3 cations at 2.04 Å, -1.29 e", "2 O on 4 cations at 2.20 Å, -1.33 e"]}, "cell_A": [[4.966, 0.0, 0.0], [0.0, 9.827, 0.0], [0.0, 0.0, 29.4]], "fractional_positions": {"O": "0.0149 0.9957 0.7624; 0.0172 0.5007 0.7624; 0.5588 0.7533 0.7536; 0.5697 0.2584 0.7534; 0.1170 0.2217 0.7011; 0.1050 0.7232 0.6986; 0.5212 0.9867 0.6895; 0.5219 0.4856 0.6886; 0.0242 0.4829 0.6742; 0.0237 0.9828 0.6739; 0.6250 0.7184 0.6579; 0.6520 0.2118 0.6572; 0.1957 0.2999 0.6153; 0.1366 0.7919 0.6106; 0.5136 0.0193 0.5939; 0.5115 0.5095 0.5920; 0.0128 0.5359 0.5885; 0.0144 0.0329 0.5863; 0.6381 0.7900 0.5663; 0.8048 0.3019 0.5638; 0.3410 0.2013 0.5253; 0.1416 0.7088 0.5222; 0.4988 0.4776 0.5030; 0.9964 0.9724 0.5018; 0.0032 0.4724 0.4981; 0.5009 0.9776 0.4970; 0.8583 0.2089 0.4778; 0.6588 0.7012 0.4747; 0.1951 0.8018 0.4361; 0.3617 0.2900 0.4337; 0.9853 0.5329 0.4137; 0.9868 0.0359 0.4115; 0.4881 0.0095 0.4080; 0.4861 0.5193 0.4061; 0.8632 0.2918 0.3893; 0.8042 0.7999 0.3847; 0.3480 0.7118 0.3428; 0.3748 0.2184 0.3420; 0.9760 0.4828 0.3261; 0.9754 0.9829 0.3258; 0.4777 0.9857 0.3114; 0.4786 0.4868 0.3104; 0.8946 0.2232 0.3014; 0.8829 0.7218 0.2989; 0.4302 0.7582 0.2465; 0.4409 0.2533 0.2463; 0.9826 0.0006 0.2377; 0.9847 0.4958 0.2376", "Hf": "0.2735 0.3816 0.7299; 0.2700 0.8786 0.7292; 0.7918 0.1182 0.7222; 0.7878 0.6180 0.7217; 0.2763 0.1189 0.6414; 0.2723 0.6173 0.6399; 0.7855 0.3836 0.6289; 0.7756 0.8858 0.6288; 0.2597 0.8870 0.5508; 0.2362 0.3840 0.5506; 0.7594 0.6132 0.5389; 0.7450 0.1161 0.5382; 0.2547 0.6161 0.4618; 0.2402 0.1132 0.4611; 0.7633 0.8840 0.4494; 0.7399 0.3870 0.4492; 0.2241 0.3858 0.3712; 0.2141 0.8836 0.3711; 0.7274 0.1173 0.3601; 0.7234 0.6189 0.3585; 0.2119 0.1181 0.2783; 0.2079 0.6183 0.2778; 0.7296 0.3785 0.2707; 0.7261 0.8816 0.2700"}}, "run_times": ["a search of the faces with the learned potential PET-MAD, 6 runs (72 atoms): 266 to 600 s each on 16 vCPUs (AMD EPYC, Intel Xeon).", "relaxations with the learned potential PET-MAD, 3 runs (72 atoms): 61 to 91 s each on 8 vCPUs (AMD EPYC).", "a film's PBEsol single point in Quantum ESPRESSO (72 atoms): 923 s on 16 vCPUs (Intel Xeon).", "a crystal's PBEsol single point in Quantum ESPRESSO, 2 runs (24 atoms): 131 to 160 s each on 8 vCPUs (AMD EPYC)."]}